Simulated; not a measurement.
{"formula": "LaInS3", "space_group": "Pnma", "property": "point defect", "of": {"defect": "Mg on La's site"}, "method": {"name": "DD-RSH-CAM supercell at one k-point, with the atoms held where r²SCAN left them after a search in PBEsol, and corrected for its size", "program": "VASP 6.6.1, with our DFT code for the band gap and the permittivities, and pydefect 0.10.1 for the correction", "known_error": "Four deep acceptors' levels were 0.4 to 1.2 eV deeper than measured."}, "notes": ["Charges from +1 to −1 were calculated, in a supercell of 80 atoms whose images lie 11.4 Å apart. There, at one mean-value k-point, away from Γ, VASP relaxed nine defect structures with PBEsol, and then, with r²SCAN, the best at each charge that the defect held. A relaxation stops, often at its first step in the second functional, once it is predicted to gain under 4 meV more in the first or 8 meV in the second, and that gain is counted. One that runs out of steps may have up to 50 meV left. The size correction (after Kumagai and Oba) uses a static permittivity of 24 to 25 by axis.", "This Mg has no valence electron left to give once the defect's charge is −1, so at +1 the further holes are on the host's atoms. Only the nearest neighbours are listed, so longer bonds may be left out.", "The remaining notes are on the crystal's structure and ground state.", "The gap in r²SCAN is typically 20 to 30% too narrow, by our tests."], "caution": "Some of these results are doubtful; see the notes after them.", "values": {"host_band_gap_eV": 1.96, "stable_charges": null, "transition_levels": [{"charges": "+1/-1", "above_valence_band_eV": null, "below_conduction_band_eV": null}]}, "structure": {"cell": {"a": 8.061, "b": 4.034, "c": 13.656}, "sites": [["La", "4c", 0.0942, 0.25, 0.1692], ["In", "4c", 0.3387, 0.25, 0.9414], ["S", "4c", 0.1824, 0.25, 0.783], ["S", "4c", 0.3491, 0.25, 0.5118], ["S", "4c", 0.4756, 0.25, 0.1151]], "relaxed_in": "r²SCAN", "starting_structure": "a calculated one from the Open Quantum Materials Database"}, "ground_state": {"method": "r²SCAN", "program": "our DFT code", "energy_above_hull_meV_per_atom": 20, "magnetic_order": "none"}, "notes_on_the_results": {"notes": ["VASP then ran DD-RSH-CAM on two of the defect's structures and on the perfect cell, with the atoms held. Those are the states that were stable in r²SCAN or might become so, and the hybrid hasn't tested any other charge. The valence-band top is the perfect cell's highest level, moved by r²SCAN's step from its k-point to the true top, and the gap of 2.0 eV is DD-RSH-CAM's by our DFT code. DD-RSH-CAM's share of exact exchange falls from 100% at short range to 12% at long range, which is the inverse of the crystal's electronic permittivity, and is half way between at 0.4 Å.", "As the Fermi level rises through the gap, the defect's charge seems to go from +1 to −1. (+1/−1) isn't settled: at a charge of 0, its electron might trap itself in so polar a crystal, and no distortion that would trap it was calculated. Whatever that state's energy, the charges +1 and −1 cross 1.02 eV above the valence-band top and 0.94 eV below the conduction-band bottom, so the donor level is at least that deep. The charge of −1 may not be stable at all, since the state at a charge of 0 may lie lower.", "Counting from the valence-band top, the study from r²SCAN's energies, in HSE06's gap of 1.8 eV, has (+1/−1) unsettled at 0.83 eV.", "At a charge of −1, it has 5 S at 2.44 to 2.78 Å, where La had 9 S at 2.98 to 3.17 Å (of which 4 S are now 3.58 to 4.14 Å away), and lies 1.1 Å off the site. At a charge of +1, it has 5 S at 2.49 to 2.76 Å, where La had 9 S at 2.98 to 3.17 Å (of which 4 S are now 3.58 to 3.92 Å away), and lies 0.9 Å off the site, and one S atom has moved 1.2 Å towards the defect's site, and two S have formed a bond of 2.06 Å.", "Much of the conduction-band bottom lies on La, whose 4f levels r²SCAN misplaces, so the defect's levels are less sure than usual."]}, "run_times": {"this_property": ["Our DFT code, r²SCAN DFPT permittivity and Born charges with their ground state (20 atoms, 36 k-points, further k-points of its own for the field's response): 46 s on 16 vCPUs (AMD EPYC).", "Our DFT code, RPA@r²SCAN dielectric matrix at one q-point with its ground state (20 atoms, 2 k-points, 1,852 empty bands, 150 eV screening cutoff): 69 s on 16 vCPUs (AMD EPYC).", "Our DFT code, DD-RSH-CAM single point (20 atoms, 32 k-points): 1.9 min on 32 vCPUs (AMD EPYC).", "Our DFT code, DD-RSH-CAM's screened stand-in single point with band energies (20 atoms, 32 k-points, bands at 2 k-points): 3.1 min on 32 vCPUs (Intel Xeon).", "Our DFT code, r²SCAN single point (20 atoms, 24 k-points): 8 s on 4 vCPUs (AMD EPYC 9R45).", "Our DFT code, HSE06 single point with band energies (20 atoms, 32 k-points, bands at 2 k-points): 3.7 min on 32 vCPUs (Intel Xeon).", "Our DFT code, r²SCAN single point with band energies (20 atoms, 48 k-points, bands at 4 k-points): 32 s on 4 vCPUs (Intel Xeon Platinum 8488C).", "Our DFT code, r²SCAN DFPT Γ-point phonons, permittivity and Born charges with their ground state (20 atoms, 36 k-points, further k-points of its own for the field's response): 98 s on 16 vCPUs (AMD EPYC).", "pydefect, finite-size charge corrections, 19 runs: 2 to 7 s each on 4 vCPUs, summing to 62 s.", "Its runs, timed or not, include those on the perfect crystal, and the semilocal search for the defect's structures."]}}